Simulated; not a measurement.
{"formula": "Y6RhPt5", "space_group": "Immm", "property": "relaxed structure and formation energy", "method": {"name": "r²SCAN", "program": "our DFT code", "known_error": "On alloys and other crystals with few anions or none in our tests, it missed measured formation enthalpies by 0.05 eV per atom and volumes by 1.5% on average. Its competing phases and elements may have used any of our builds. Put on one zero, their energies agreed within 0.13 meV per atom in nine of ten, but about one magnetic run in fifty ended in another state."}, "notes": ["A learned potential took the relaxation's first steps, and DFT finished it. No distortion of lower symmetry was looked for, except any that an order of spins or orbitals brings, so the crystal may be unstable against one.", "The values with spin–orbit coupling rest on a further run, with no atom moved. All the others leave it out. In our tests on six compounds, our DFT code and VASP differed by 0.01 eV per atom on average in the coupling's effect on the formation energy.", "The hull is built from a list of measured and predicted phases of these elements, in the same method. Most of those were relaxed by a learned potential and then loosely by DFT, which in a few left the potential's cell as it was.", "In our tests the cohesive energies of 22 transition metals missed by 0.4 eV per atom on average, and a compound carries its elements' errors in proportion.", "The states at the Fermi level are averaged over about 0.1 eV.", "A label such as Y1 counts that element's sites, in the structure's order.", "The formation energy is relative to hcp Y (ferromagnetic in r²SCAN, unlike the real metal; the moments lower that metal by about 40 meV per Y atom), fcc Rh and fcc Pt.", "Our list of phases has no other structure of this formula, so none was compared."], "structure": {"cell": {"a": 4.909, "b": 6.941, "c": 14.76}, "sites": [["Y", "4g", 0, 0.2494, 0], ["Y", "8l", 0, 0.2506, 0.334], ["Rh", "2b", 0, 0.5, 0.5], ["Pt", "2c", 0.5, 0.5, 0], ["Pt", "4i", 0, 0, 0.1619], ["Pt", "4j", 0.5, 0, 0.3308]], "relaxed_in": "r²SCAN", "before_relaxation": {"source": "a calculated one from the Alexandria database", "space_group": "Immm", "cell": {"a": 4.931, "b": 6.996, "c": 14.817}, "sites": [["Y", "4g", 0, 0.2492, 0], ["Y", "8l", 0, 0.2506, 0.334], ["Rh", "2b", 0, 0.5, 0.5], ["Pt", "2c", 0.5, 0.5, 0], ["Pt", "4i", 0, 0, 0.1631], ["Pt", "4j", 0.5, 0, 0.3313]]}}, "values": {"formation_energy_eV_per_atom": -1.209, "energy_above_hull_meV_per_atom": 62, "cohesive_energy_eV_per_atom": 6.09, "band_gap_eV": 0.0, "states_at_fermi_level_per_eV_per_atom": 0.45, "unenhanced_sommerfeld_coefficient_mJ_per_K2_per_mol_of_atoms": 1.05, "density_g_per_cm3": 10.64, "volume_Å3_per_atom": 20.95, "magnetic_order": "none", "formation_energy_with_spin_orbit_eV_per_atom": -1.18, "band_gap_with_spin_orbit_eV": 0.0, "states_at_fermi_level_with_spin_orbit_per_eV_per_atom": 0.42, "dimensions_of_bonding": 3, "is_polar": false, "nearest_neighbours_Å": {"Y–Pt": 2.95, "Y–Rh": 3.0}, "neighbours": {"Y1": "6 Pt (2 at 2.95, 2 at 3.01 and 2 at 3.04 Å), 2 Rh at 3.00 Å and 6 Y (1 at 3.46, 4 at 3.47 and 1 at 3.48 Å)", "Y2": "7 Pt at 2.99 to 3.08 Å, 1 Rh at 3.00 Å and 6 Y at 3.46 to 3.49 Å", "Rh": "8 Y at 3.00 Å and 6 Pt (4 at 3.43 and 2 at 3.47 Å)", "Pt1": "8 Y at 3.01 Å, 2 Rh at 3.47 Å and 4 Pt at 3.50 Å", "Pt2": "8 Y (2 at 2.95, 4 at 3.00 and 2 at 3.08 Å), 2 Rh at 3.43 Å and 4 Pt (2 at 3.47 and 2 at 3.50 Å)", "Pt3": "8 Y (2 at 2.99, 4 at 3.01 and 2 at 3.04 Å) and 6 Pt (2 at 3.47 and 4 at 3.50 Å)"}, "lowest_mixture_of_other_formulas": [{"formula": "YPt", "space_group": "Pnma", "share_of_atoms": 0.833, "formation_energy_eV_per_atom": -1.351, "structure_is_from": "the Materials Project"}, {"formula": "YRh", "space_group": "Pm-3m", "share_of_atoms": 0.167, "formation_energy_eV_per_atom": -0.874, "structure_is_from": "the Materials Project"}], "energy_above_that_mixture_meV_per_atom": 62}, "notes_on_the_results": {"notes": ["No lower state came from starting with parallel spins."]}, "run_times": {"relaxation_and_ground_state": ["The learned potential PET-MAD, first guess at the structure, which DFT may not use (12 atoms): 13 s on 4 vCPUs (AMD EPYC).", "Our DFT code, r²SCAN single point, 4 runs (12 atoms): from 10 s (135 k-points, light settings) to 16 s (135 k-points, spin-polarised, light settings) on 4 vCPUs (AMD EPYC), summing to 54 s.", "Our DFT code, r²SCAN single point (12 atoms, 360 k-points): 20 s on 16 vCPUs (Intel Xeon).", "Our DFT code, r²SCAN relaxation (12 atoms, 144 k-points, 4 steps): 6 s on 16 vCPUs (AMD EPYC).", "Our DFT code, r²SCAN single point with band energies (12 atoms, 200 k-points, bands at 162 k-points): 16 s on 16 vCPUs (Intel Xeon).", "Our DFT code, r²SCAN single point with density of states (12 atoms, 72 k-points, 576-point k-mesh for the density of states): 10 s on 16 vCPUs (AMD EPYC).", "Our DFT code, r²SCAN+SOC single point with density of states (12 atoms, 72 k-points, 576-point k-mesh for the density of states): 59 s on 16 vCPUs (Intel Xeon).", "Together these used 34 vCPU-minutes."]}}